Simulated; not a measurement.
{"formula": "BaSrO2", "space_group": "R-3m", "property": "elastic stiffness", "method": {"name": "r²SCAN, from the stresses under strains of about 1% with the atoms relaxed, at 0 K", "program": "dft", "known_error": "In our tests of r²SCAN on semiconductors and insulators without moments, the bulk modulus was typically 6% from the measured one (167 crystals), and the shear modulus 4%, mostly too high (57)."}, "notes": ["The constants are the independent ones, in Voigt's notation, with x along a and y in the plane of a and b.", "The first three moduli are a polycrystal's, as Hill's means of Reuss's and Voigt's bounds, and they give the sound speeds and the Debye temperature. The hydrostatic bulk modulus is a single crystal's, in the limit of zero pressure. The minimum conductivity is Cahill's estimate of what vibrations alone would carry in the same solid fully disordered, at high temperature, and isn't the crystal's.", "An elastically stable crystal can still have unstable vibrations.", "The remaining notes are on the crystal's structure and ground state.", "The gap in r²SCAN is typically 20 to 30% too narrow, by our tests."], "caution": "The crystal's structure or ground state is in some doubt; see the notes after the results.", "values": {"bulk_modulus_GPa": 83.4, "shear_modulus_GPa": 46.1, "young_modulus_GPa": 117, "poisson_ratio": 0.27, "elastically_stable": true, "elastic_constants_GPa": {"C11": 141, "C12": 51.6, "C13": 54.9, "C33": 146, "C44": 49.0, "C14": 4.6}, "density_g_per_cm3": 5.57, "hydrostatic_bulk_modulus_GPa": 83.4, "bulk_modulus_bounds_GPa": [83.4, 83.4], "shear_modulus_bounds_GPa": [45.9, 46.3], "universal_anisotropy_index": 0.05, "bulk_over_shear_modulus": 1.81, "young_moduli_along_x_y_z_GPa": [112, 112, 115], "linear_compressibilities_along_x_y_z_per_TPa": [4.12, 4.12, 3.75], "longitudinal_sound_speed_km_per_s": 5.1, "transverse_sound_speed_km_per_s": 2.88, "mean_sound_speed_km_per_s": 3.2, "debye_temperature_K": 356, "minimum_lattice_thermal_conductivity_W_per_m_K": 0.84}, "structure": {"cell": {"a": 3.775, "c": 18.621}, "sites": [["Ba", "3a", 0, 0, 0], ["Sr", "3b", 0, 0, 0.5], ["O", "6c", 0, 0, 0.2448]], "relaxed_in": "r²SCAN", "starting_structure": "a calculated one from the Materials Project"}, "ground_state": {"method": "r²SCAN", "program": "dft", "energy_above_hull_meV_per_atom": 23, "magnetic_order": "none"}, "notes_on_the_results": {"notes": ["The remaining notes are on the crystal's structure and ground state.", "Learned potentials relaxed some other structures of this formula and put them higher, and DFT didn't calculate them, so one may still be lower."]}, "run_times": {"this_property": ["r²SCAN relaxation in a fixed cell for the elastic constants, 4 runs (4 atoms, 256 k-points, 3 steps): 8 to 31 s each on 4 vCPUs, summing to 56 s."]}}